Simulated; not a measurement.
{"formula": "CuGaO2", "space_group": "P6_3/mmc", "property": "Seebeck coefficient against doping and temperature", "of": {"carriers": "holes"}, "method": {"name": "Boltzmann equation at a constant relaxation time, on r²SCAN's bands with spin–orbit coupling", "program": "The DFT code and BoltzTraP2 26.3.1", "known_error": "In our only tests with gaps over 1 eV in r²SCAN, on three oxides and TiCoSb, whose gaps reach 2.2 eV, it fell short of all 14 measured coefficients, typically by a third. Our checks add no k-points between the lines that a note describes, so a value can occasionally be off by several times what they show, above all where many bands cross near an edge, as in a supercell."}, "notes": ["Each mass is that of one parabolic band with as many holes and the same conductivity or Seebeck coefficient. Those are of the holes alone, and count the undoped crystal's own among them.", "The values without an axis are for grains of all orientations side by side.", "While one sign of carrier conducts, the coefficient depends on how the relaxation time changes with energy, and not on its length. The second set of values has scattering in proportion to the density of states, which in doped crystals missed measurements by more, nearly always falling short, and sometimes had the wrong sign.", "Doping only moves the Fermi level in the static crystal's bands, which is crude at 10²¹ per cm³. Phonon drag and polarons are left out, and whether the crystal can be so doped or so heated isn't calculated.", "The remaining notes are on the crystal's structure and ground state.", "r²SCAN puts Cu's and Ag's filled d levels too high, so such a compound's gap is typically 0.8 to 1.5 eV too narrow, and can close."], "caution": "Some of these results are doubtful; see the notes after them.", "structure": {"cell": {"a": 2.966, "c": 11.432}, "sites": [["Cu", "2c", "1/3", "2/3", 0.25], ["Ga", "2a", 0, 0, 0], ["O", "4f", "1/3", "2/3", 0.0882]], "relaxed_in": "r²SCAN", "starting_structure": "a calculated one from the Alexandria database"}, "values": {"net_doping_per_cm3": [1e+18, 1e+19, 1e+20, 1e+21], "seebeck_coefficient_microvolt_per_K": {"300 K": [845, 646, 448, 245], "600 K": [878, 679, 480, 279], "900 K": [798, 694, 496, 295]}, "seebeck_coefficient_with_scattering_by_density_of_states_microvolt_per_K": {"300 K": [868, 669, 470, 267], "600 K": [908, 710, 511, 310], "900 K": [-366, 686, 532, 332]}, "seebeck_coefficient_by_axis_microvolt_per_K": {"a": {"300 K": [848, 650, 451, 248], "600 K": [882, 684, 485, 284], "900 K": [834, 699, 501, 300]}, "c": {"300 K": [null, null, null, null], "600 K": [null, null, null, null], "900 K": [null, null, null, null]}}, "conductivity_over_relaxation_time_1e18_per_ohm_m_s": {"300 K": [0.0093, 0.093, 0.93, 9.7], "600 K": [0.011, 0.11, 1.1, 11], "900 K": [0.012, 0.11, 1.1, 12]}, "conductivity_over_relaxation_time_by_axis_1e18_per_ohm_m_s": {"a": {"300 K": [0.012, 0.12, 1.2, 12], "600 K": [0.014, 0.14, 1.4, 14], "900 K": [0.016, 0.15, 1.5, 15]}, "c": {"300 K": [null, null, null, null], "600 K": [null, null, null, null], "900 K": [null, null, null, null]}}, "undoped_seebeck_coefficient_microvolt_per_K": {"900 K": -418}, "undoped_seebeck_coefficient_with_scattering_by_density_of_states_microvolt_per_K": {"900 K": -681}, "undoped_seebeck_coefficient_by_axis_microvolt_per_K": {"a": {"900 K": -282}, "c": {"900 K": -647}}, "undoped_conductivity_over_relaxation_time_1e18_per_ohm_m_s": {"900 K": 0.0071}, "undoped_conductivity_over_relaxation_time_by_axis_1e18_per_ohm_m_s": {"a": {"900 K": 0.0067}, "c": {"900 K": 0.0079}}, "undoped_carriers_of_each_sign_per_cm3": {"900 K": 1.1e+17}, "fermi_level_below_the_valence_band_top_eV": {"300 K": [-0.2, -0.14, -0.08, -0.01], "600 K": [-0.42, -0.31, -0.19, -0.06], "900 K": [-0.66, -0.48, -0.3, -0.12]}, "conductivity_mass_in_electron_masses": {"300 K": [3.0, 3.0, 3.0, 2.9], "600 K": [2.6, 2.6, 2.6, 2.6], "900 K": [2.5, 2.5, 2.5, 2.4]}, "seebeck_mass_in_electron_masses": {"300 K": [15, 15, 15, 14], "600 K": [9.8, 9.8, 9.7, 9.3], "900 K": [7.4, 7.4, 7.3, 7.0]}, "highest_power_factor_over_relaxation_time_1e10_W_per_m_K2_s": {"300 K": 58, "600 K": 86, "900 K": 100}, "doping_at_that_power_factor_per_cm3": {"300 K": 1e+21, "600 K": 1e+21, "900 K": 1e+21}, "seebeck_coefficient_at_that_power_factor_microvolt_per_K": {"300 K": 245, "600 K": 279, "900 K": 295}, "gap_of_these_bands_eV": 1.31}, "ground_state": {"method": "r²SCAN", "program": "dft", "energy_above_hull_meV_per_atom": 0, "magnetic_order": "none"}, "notes_on_the_results": {"notes": ["The undoped crystal's own electrons and holes change the coefficient by 10 μV/K or more up to 10¹⁸ per cm³ at 900 K, and the second set's often at heavier doping and lower temperature too. Those values hang on the gap, and on giving electrons and holes the same relaxation time. r²SCAN usually makes a gap too narrow. HSE06 gives these bands a gap of 2.44 eV.", "The bands have a gap of 1.31 eV, against a gap of 1.31 eV without spin–orbit coupling.", "Within 0.3 eV of their top, the valence bands have maxima at H (one valley) and at H (2 valleys). Valleys with a barrier of under 15 meV between them count as one. Where two bands cross, the interpolation can make the crossing look like a valley.", "The sums count the calculated bands' states within 1.2 eV of the band edges, with BoltzTraP2's limit on the Fermi function's argument (fd._FD_XMAX) set to 60. For the second set, our script finds the mean squared velocity at each energy in bins of 0.005 meV, on up to eight randomly shifted k-meshes.", "BoltzTraP2 interpolated the bands from 354 k-points that symmetry leaves distinct, and misses further points near the edges by about 1 meV. The crystal's lattice planes lie up to 11.4 Å apart, so each k-point near a band edge was put on a line of 16 across the zone, at right angles to those planes. As a check, the sums were repeated with lines of half as many, and with a Fourier series that is smoother from one line to the next, each time with other random shifts. That changes the given tables of Seebeck coefficients and conductivities by 4% or less, with a coefficient's size taken as at least 86 μV/K and at most 500. Any that it changes by over 5%, or doesn't give, is null, as is an axis's coefficient wherever its conductivity is. So is any mass or power factor that rests on one, or itself changes by over 10%, or whose best doping isn't settled.", "The undoped values hang on the gap, and the coefficient above all on the assumption that electrons and holes have the same relaxation time. At 300 and 600 K so few carriers cross the gap that they aren't given.", "The highest power factor is sought among the dopings of 10¹⁷ to 10²¹ per cm³ that give the coefficient the carriers' own sign, and leave the Fermi level within 0.5 eV of the gap. At 300, 600 and 900 K it is still rising at one of those limits."]}, "run_times": {"this_property": ["r²SCAN+SOC single point with band energies, 2 runs (8 atoms, 128 k-points): 9 s (bands at 63 k-points) and 11 s (bands at 145 k-points) on 16 vCPUs (AMD EPYC).", "r²SCAN+SOC single point with band energies (8 atoms, 128 k-points, bands at 192 k-points): 71 s on 4 vCPUs (Intel Xeon).", "BoltzTraP2, band interpolation and Boltzmann transport, 3 runs (8 atoms, 8 bands): from 20 s to 27 s (both of those: 354 irreducible k-points) on 4 vCPUs, summing to 70 s.", "BoltzTraP2, band interpolation and search for valleys (8 atoms, 8 bands, 168 irreducible k-points): 3 s on 4 vCPUs (AMD EPYC).", "Together these used 15 vCPU-minutes."]}}